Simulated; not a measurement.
{"formula": "SrY2Pd3", "space_group": "P4/mmm", "property": "optical response and colour of a metal", "method": {"name": "r²SCAN", "program": "dft", "known_error": "In our tests on 21 metals, its reflectance near 633 nm missed the measured one by 4 percentage points in the median, but by 19 to 28 in copper, TiN and AuAl₂, and in an earlier test by 38 in VN."}, "notes": ["The spectrum is that of independent particles, without local fields or spin–orbit coupling. The free electrons' damping isn't calculated, but taken as 0.1 eV. The transitions between bands are smeared by 0.1 eV, and their lifetimes, which would smooth peaks and dips, are left out.", "A reflectance is a flat surface's at normal incidence, and the colour is that of its mirror reflection in daylight. They and ε are means over polarisations. The film is free-standing and has that mean ε, and the sunlight is AM1.5G. The sphere is far smaller than the wavelength, and a value for a range is a mean over photon energy.", "The lowest plasmon is taken as the first energy at which ε₁ rises through zero with an ε₂ under 2, or under 5 if that zero is sharp. The strongest peak of energy loss can lie far higher. Over 8 eV ε₁ often grazes zero, so the plasmon can be many eV wide, and another zero could have counted. Its energy hasn't been tested against measurement."], "values": {"unscreened_plasma_energy_of_free_electrons_eV": 5.27, "least_unscreened_plasma_energy_over_polarisations_eV": 4.92, "polarisation_of_plasmon_and_onset": "none, as they are those of the mean ε", "lowest_plasmon_eV": 10.77, "interband_onset_eV": null, "reflectance_percent": {"450 nm": 37, "550 nm": 51, "633 nm": 61, "650 nm": 62}, "permittivity_at_633_nm": {"ε1": -7.1, "ε2": 11}, "interband_ε2": {"0.5 eV": 30, "0.75 eV": 11, "1 eV": 12, "1.25 eV": 18, "1.5 eV": 17, "2 eV": 9.7, "3 eV": 5.7, "5 eV": 8.6}, "plasmonic_quality_−ε1/ε2_at_633_nm": 0.67, "colour_CIELAB": {"L*": 78, "a*": 1, "b*": 16, "C*": 16}, "sunlight_absorbed_by_an_opaque_piece_percent": 41, "daylight_through_a_10_nm_film_percent": 44, "width_of_hyperbolic_range_eV": 0.0, "absorption_of_a_small_sphere_in_water_um2_per_um3": {"400 to 700 nm": 32, "700 to 1350 nm": 7.6}, "mean_interband_ε2_from_800_to_2500_nm": 15}, "structure": {"cell": {"a": 3.558, "c": 10.819}, "sites": [["Sr", "1a", 0, 0, 0], ["Y", "2g", 0, 0, 0.3402], ["Pd", "1d", 0.5, 0.5, 0.5], ["Pd", "2h", 0.5, 0.5, 0.202]], "relaxed_in": "r²SCAN", "starting_structure": "a calculated one from the Alexandria database"}, "ground_state": {"method": "r²SCAN", "program": "dft", "energy_above_hull_meV_per_atom": 23, "magnetic_order": "none"}, "notes_on_the_results": {"notes": ["The free electrons' plasma energy is 5.27 eV (5.4 across c and 4.9 along c). The mean ε₁ first rises through zero at 2.90 eV, but with an ε₂ of 5.6 that is too damped to count as a plasmon. The lowest zero that is sharp, or has little loss, is the plasmon at 10.77 eV.", "Up to 8 eV, the mean ε₂ of the transitions between bands has local peaks of 18 at 1.4 eV and 8.8 at 5.1 eV. It is already over 1 at 0.3 eV, the lowest energy that is looked at, so no onset is given. A clear window, in which it stays under 1 just above the plasmon, is looked for only where the plasmon lies under 5 eV.", "At 633 nm, depending on the polarisation, it reflects 62% across c and 59% along c, a contrast of 3 points.", "Between 0.5 and 5 eV, a small sphere of it in water absorbs with its most prominent peak at 2.68 eV, where its cross-section for each volume is 44 μm² per μm³ and ε is −1.7 + 5.3i for the polarisation that absorbs most. The sphere's plasmon needs ε₁ near −3.5 and a small ε₂.", "From 5.32 eV to 5.63 eV, ε₁ is negative for one polarisation and positive for another, and that is the widest of several such stretches. But to count as hyperbolic it has to be larger in size than ε₂ in both, and no such range is 0.05 eV wide. Within that stretch it comes nearest at 5.48 eV, where ε is 0.97 + 7.0i across c and −1.0 + 7.1i along c."]}, "run_times": {"this_property": ["r²SCAN single point with independent-particle optics (6 atoms, 432 k-points, 115 bands, k·p interpolation between the k-points): 63 s on 4 vCPUs (AMD EPYC)."]}}